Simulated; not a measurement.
{"material": "amorphous SiO₂/largely crystalline HfO₂ with an oxide layer of 75% Li and 25% Th", "family": "dipole layers between amorphous silica and largely crystalline hafnia", "design": {"dopant": "Th", "codopant": "Li", "share": 75}, "added_cations_1e14_per_cm2": {"Li": 5.44, "Th": 1.81}, "method": "Learned potentials made this structure. NEP89 quenched the two films, and PET-MAD relaxed them, and then, with every mass set to 25 u, melted the middle of the stack at 5000 K, held it at 3200 K for 4.5 ps, cooled it to 1400 K in 9 ps and then to 100 K, and relaxed it. r²SCAN at 500 eV (PAW, Γ point, dipole correction) then relaxed it for up to 12 steps, towards 0.12 eV/Å. Atoms tagged 0 stayed where the potentials put them, and those tagged 2 moved as one body. The undoped stacks' and crystalline oxides' values were calculated beforehand in the DFT code, with the same PAW files. A threshold shift is the vacuum step of a blank, which is the same stack with a layer of HfO₂, less this stack's.", "check_against_measurements": "This method missed its check: for six elements, differences between mean shifts were 0.32 V off, where 0.25 was allowed and predicting no change gives 0.44. That supports a large change's direction, and not its size. The other quantities are unchecked. No measured shift was compared for Li. No measured shift was compared for Th.", "limits": "There is no silicon channel, gate metal or fixed charge, and the layer was put at the interface by hand. The potentials have no explicit long-range electrostatics. PET-MAD's energies favour large dipoles more than r²SCAN's do, so it probably exaggerates differences between layers. The slab's free faces can set its gap. The melt's height is fixed by an assumed volume for each oxide, which the added thickness mostly repeats.", "note": "This is one small glass. Its step scatters from glass to glass by 0.6 to 1.2 V, depending on the layer, so only the mean of many is a prediction. A state's shares are as the DFT code divides it among the atoms, and another division would give other shares.", "zero_of_the_shifts": "The blank only adds HfO₂ to HfO₂, which should shift nothing, yet its vacuum step lies 0.26 ± 0.05 V from that of the stack with no layer, for an unknown cause. So the zero of these shifts is unsure by about that much, and those from the blank were mostly more negative than the measured ones.", "threshold_shift_of_all_cells_V": {"mean": -0.895, "standard_error": 0.072, "cells": 128, "mean_from_the_stack_with_no_layer": -0.631}, "r2SCAN": {"vacuum_step_hafnia_less_silica_eV": 0.212, "slab_gap_eV": 3.824, "highest_filled_state_shares": {"Si": 0.0, "O": 0.94, "Hf": 0.04, "Th": 0.0, "Li": 0.01}, "lowest_empty_state_shares": {"Si": 0.27, "O": 0.69, "Hf": 0.0, "Th": 0.0, "Li": 0.03}, "threshold_shift_V": -2.078, "largest_force_left_eV_per_angstrom": 0.052, "dopants": {"Li": {"effective_coordination_number": 2.76, "oxygen_bond_angstrom": 1.911, "share_of_its_oxygens_on_Si": 0.76, "share_of_its_oxygens_on_Hf": 0.53}, "Th": {"effective_coordination_number": 7.46, "oxygen_bond_angstrom": 2.405, "share_of_its_oxygens_on_Si": 0.43, "share_of_its_oxygens_on_Hf": 0.71}}, "Si_O_Si_bridges": 40, "oxygens_on_one_Si": 16, "O_O_bonds": 0}, "structure_from_the_learned_potentials": {"cell_angstrom": [10.5, 10.5, 28.0], "elements": "Si O O O O Si O Si O O O O O O O O Si O O O O Si Si O Si Si Si Si O O O O O O O O O Si O O O Si Si O O O Si O Si Si Si Si O O Si O O O O O O O Si Si O O Si Si O Si O O O O O O O Hf O O O O O O Hf Hf Hf Hf Hf Hf Hf O O Hf Hf Hf Hf Hf Hf Hf Hf Hf Hf O O O O O Hf O O O Hf O O Hf O O O O O O O O O O O O O Hf O O Hf O O O O O Hf O O O O O O O O Th Li O Li O Li Th O Li Li Li O", "tags": "000001100110010111111111100010001000000110111110011101001001010011111110221112121112121112222121111112212212211121221112221222122211222211122112111111111111111", "positions_angstrom": [[9.438, 1.567, 7.39], [3.667, 6.087, 7.55], [10.252, 8.343, 5.77], [7.912, 2.169, 7.543], [0.241, 3.894, 8.671], [1.688, 5.104, 12.241], [5.784, 2.057, 14.728], [0.986, 3.529, 7.298], [6.335, 0.138, 7.305], [7.149, 5.77, 11.58], [5.913, 0.929, 12.14], [3.45, 8.221, 9.073], [4.907, 9.695, 5.413], [1.399, 2.087, 10.642], [9.073, 8.654, 8.269], [2.732, 1.0, 12.625], [6.411, 8.672, 15.225], [8.047, 0.823, 13.753], [0.659, 5.271, 10.945], [4.15, 3.872, 16.705], [2.691, 6.391, 12.12], [6.344, 6.975, 10.853], [10.404, 9.222, 11.708], [1.078, 5.007, 13.728], [10.068, 4.874, 9.788], [6.342, 1.71, 7.66], [2.511, 9.424, 8.483], [1.383, 8.343, 5.973], [3.607, 9.065, 13.342], [2.467, 2.821, 7.42], [5.47, 8.047, 7.353], [5.261, 2.635, 6.844], [1.487, 9.19, 12.066], [9.355, 0.16, 6.61], [1.267, 4.969, 6.624], [10.402, 2.577, 6.534], [9.43, 6.233, 9.01], [3.481, 10.419, 5.825], [10.253, 1.352, 8.784], [1.754, 10.25, 9.603], [5.413, 6.581, 9.561], [2.72, 5.62, 6.303], [6.464, 0.907, 13.775], [8.867, 4.083, 10.547], [6.078, 1.636, 9.298], [5.524, 7.692, 12.033], [2.706, 2.24, 11.587], [7.583, 8.795, 6.024], [6.082, 9.27, 6.489], [5.66, 1.974, 10.834], [9.178, 7.221, 17.871], [9.048, 7.7, 9.537], [2.229, 6.995, 5.539], [10.103, 0.19, 11.085], [9.071, 9.065, 6.68], [2.196, 9.582, 5.254], [2.634, 6.863, 15.035], [1.453, 8.596, 7.579], [3.56, 4.339, 5.637], [7.619, 7.881, 10.303], [3.37, 10.364, 7.465], [10.27, 8.107, 10.53], [4.518, 7.212, 8.362], [3.714, 2.834, 6.323], [1.431, 10.261, 14.519], [8.025, 3.878, 13.189], [2.346, 10.024, 13.21], [7.686, 4.22, 11.685], [2.597, 3.746, 12.105], [0.611, 0.856, 10.012], [4.06, 2.12, 10.726], [3.457, 1.497, 5.394], [0.294, 9.866, 20.719], [3.799, 2.092, 20.927], [7.109, 3.082, 17.092], [8.817, 8.484, 18.888], [1.49, 5.123, 16.688], [7.297, 0.62, 22.308], [2.317, 0.945, 19.197], [7.293, 9.866, 20.721], [6.389, 3.345, 11.221], [9.62, 4.028, 16.656], [9.547, 8.833, 12.953], [5.545, 7.027, 22.739], [2.726, 4.635, 15.172], [3.797, 0.619, 22.306], [5.255, 2.168, 16.762], [7.36, 10.062, 18.441], [9.022, 2.148, 17.149], [2.046, 8.458, 21.204], [9.046, 3.211, 21.223], [9.044, 4.585, 22.693], [2.047, 1.77, 22.743], [7.206, 4.508, 18.573], [5.546, 8.457, 21.203], [0.335, 4.382, 18.275], [0.567, 0.216, 18.866], [4.027, 7.006, 13.623], [3.865, 4.629, 18.621], [3.771, 10.259, 18.591], [5.151, 7.486, 17.557], [7.295, 5.877, 22.318], [3.795, 5.877, 22.317], [3.502, 1.079, 16.826], [9.045, 7.026, 22.739], [5.544, 9.831, 22.67], [9.01, 3.536, 19.068], [2.043, 4.585, 22.692], [5.547, 3.209, 21.224], [0.549, 2.085, 17.714], [6.655, 8.811, 16.843], [2.21, 2.77, 14.933], [0.295, 5.876, 22.316], [3.375, 6.47, 17.962], [3.794, 4.617, 20.738], [0.296, 0.62, 22.307], [7.955, 6.196, 17.736], [9.771, 7.825, 16.472], [10.041, 1.57, 15.399], [0.295, 4.618, 20.737], [5.545, 4.585, 22.692], [7.296, 4.619, 20.737], [2.101, 3.778, 19.088], [0.296, 2.095, 20.928], [9.048, 9.83, 22.672], [2.044, 7.026, 22.737], [10.485, 6.404, 18.439], [3.796, 7.34, 20.922], [0.295, 7.34, 20.92], [9.046, 8.456, 21.204], [7.998, 0.374, 16.611], [3.716, 8.876, 17.113], [2.048, 3.209, 21.223], [9.047, 1.769, 22.745], [7.295, 7.34, 20.921], [7.298, 2.095, 20.929], [1.933, 8.864, 19.06], [5.452, 3.347, 19.051], [1.578, 1.322, 16.027], [5.549, 1.769, 22.746], [2.047, 9.832, 22.672], [4.403, 5.083, 14.062], [5.628, 5.827, 18.613], [3.791, 9.865, 20.719], [7.772, 8.228, 14.566], [5.311, 7.475, 15.288], [9.006, 0.776, 18.827], [1.687, 7.664, 17.027], [2.157, 7.695, 10.943], [5.526, 8.737, 19.092], [8.166, 7.548, 12.956], [0.717, 10.025, 16.973], [10.33, 4.934, 15.231], [9.433, 9.823, 15.092], [5.868, 9.98, 14.379], [5.178, 9.524, 12.452], [9.004, 2.438, 13.908], [6.037, 3.946, 14.012], [5.654, 0.719, 18.227]]}, "structure_after_r2SCAN": {"cell_angstrom": [10.5, 10.5, 28.0], "elements": "Si O O O O Si O Si O O O O O O O O Si O O O O Si Si O Si Si Si Si O O O O O O O O O Si O O O Si Si O O O Si O Si Si Si Si O O Si O O O O O O O Si Si O O Si Si O Si O O O O O O O Hf O O O O O O Hf Hf Hf Hf Hf Hf Hf O O Hf Hf Hf Hf Hf Hf Hf Hf Hf Hf O O O O O Hf O O O Hf O O Hf O O O O O O O O O O O O O Hf O O Hf O O O O O Hf O O O O O O O O Th Li O Li O Li Th O Li Li Li O", "tags": "000001100110010111111111100010001000000110111110011101001001010011111110221112121112121112222121111112212212211121221112221222122211222211122112111111111111111", "positions_angstrom": [[9.438, 1.567, 7.39], [3.667, 6.087, 7.55], [10.252, 8.343, 5.77], [7.912, 2.169, 7.543], [0.241, 3.894, 8.671], [1.73, 5.224, 12.127], [5.79, 2.241, 14.622], [0.986, 3.529, 7.298], [6.335, 0.138, 7.305], [7.188, 5.868, 11.548], [5.862, 1.095, 12.058], [3.45, 8.221, 9.073], [4.907, 9.695, 5.413], [1.371, 2.147, 10.622], [9.073, 8.654, 8.269], [2.827, 1.107, 12.516], [6.396, 8.855, 15.075], [8.027, 0.965, 13.566], [0.686, 5.34, 10.856], [4.12, 4.068, 16.529], [2.749, 6.486, 11.971], [6.381, 7.058, 10.81], [10.504, 9.218, 11.674], [1.08, 5.171, 13.586], [10.072, 4.888, 9.772], [6.342, 1.71, 7.66], [2.511, 9.424, 8.483], [1.383, 8.343, 5.973], [3.684, 9.199, 13.258], [2.467, 2.821, 7.42], [5.47, 8.047, 7.353], [5.261, 2.635, 6.844], [1.597, 9.274, 11.96], [9.355, 0.16, 6.61], [1.267, 4.969, 6.624], [10.402, 2.577, 6.534], [9.43, 6.233, 9.01], [3.481, 10.419, 5.825], [10.253, 1.352, 8.784], [1.773, 10.303, 9.567], [5.452, 6.596, 9.53], [2.72, 5.62, 6.303], [6.444, 1.09, 13.673], [8.878, 4.111, 10.543], [6.076, 1.646, 9.271], [5.526, 7.815, 11.923], [2.719, 2.355, 11.5], [7.583, 8.795, 6.024], [6.082, 9.27, 6.489], [5.621, 2.104, 10.757], [9.152, 7.432, 17.657], [9.092, 7.709, 9.536], [2.229, 6.995, 5.539], [10.129, 0.19, 11.09], [9.071, 9.065, 6.68], [2.196, 9.582, 5.254], [2.648, 7.011, 14.858], [1.453, 8.596, 7.579], [3.56, 4.339, 5.637], [7.662, 7.947, 10.273], [3.37, 10.364, 7.465], [10.348, 8.129, 10.474], [4.518, 7.212, 8.362], [3.714, 2.834, 6.323], [1.461, 10.413, 14.374], [7.952, 3.958, 13.134], [2.422, 10.143, 13.11], [7.655, 4.298, 11.625], [2.622, 3.859, 12.009], [0.618, 0.884, 10.017], [4.032, 2.273, 10.568], [3.457, 1.497, 5.394], [0.268, 10.081, 20.503], [3.772, 2.307, 20.711], [7.097, 3.317, 16.872], [8.81, 8.699, 18.674], [1.48, 5.31, 16.51], [7.271, 0.835, 22.092], [2.278, 1.143, 18.986], [7.266, 10.081, 20.504], [6.357, 3.492, 11.067], [9.594, 4.249, 16.458], [9.718, 8.761, 12.94], [5.518, 7.242, 22.522], [2.749, 4.794, 15.039], [3.77, 0.834, 22.09], [5.244, 2.376, 16.663], [7.34, 10.278, 18.254], [8.991, 2.372, 16.932], [2.019, 8.672, 20.987], [9.02, 3.426, 21.007], [9.017, 4.8, 22.476], [2.02, 1.985, 22.527], [7.191, 4.731, 18.361], [5.519, 8.672, 20.987], [0.314, 4.579, 18.079], [0.521, 0.437, 18.666], [4.064, 7.128, 13.491], [3.828, 4.85, 18.426], [3.734, 10.452, 18.382], [5.131, 7.683, 17.374], [7.268, 6.092, 22.102], [3.768, 6.092, 22.101], [3.489, 1.282, 16.65], [9.018, 7.241, 22.522], [5.518, 10.046, 22.454], [8.982, 3.751, 18.856], [2.017, 4.8, 22.476], [5.52, 3.424, 21.008], [0.523, 2.305, 17.513], [6.663, 9.001, 16.679], [2.194, 2.948, 14.745], [0.268, 6.091, 22.1], [3.348, 6.686, 17.779], [3.767, 4.832, 20.522], [0.27, 0.835, 22.09], [7.911, 6.428, 17.527], [9.738, 8.029, 16.254], [10.033, 1.76, 15.194], [0.268, 4.833, 20.52], [5.519, 4.8, 22.476], [7.269, 4.834, 20.521], [2.081, 3.978, 18.886], [0.269, 2.31, 20.712], [9.022, 10.044, 22.455], [2.018, 7.241, 22.52], [10.456, 6.613, 18.217], [3.769, 7.555, 20.705], [0.268, 7.555, 20.704], [9.019, 8.671, 20.987], [7.965, 0.59, 16.407], [3.701, 9.077, 16.888], [2.021, 3.424, 21.007], [9.02, 1.984, 22.529], [7.269, 7.555, 20.704], [7.271, 2.31, 20.713], [1.914, 9.065, 18.838], [5.424, 3.542, 18.812], [1.569, 1.516, 15.855], [5.522, 1.984, 22.529], [2.02, 10.047, 22.455], [4.446, 5.224, 13.934], [5.599, 6.022, 18.419], [3.764, 10.08, 20.502], [7.731, 8.442, 14.356], [5.331, 7.631, 15.143], [8.967, 1.007, 18.626], [1.678, 7.872, 16.824], [2.278, 7.811, 10.852], [5.486, 8.945, 18.887], [8.332, 7.494, 12.974], [0.669, 10.226, 16.782], [10.376, 5.099, 15.063], [9.406, 10.02, 14.924], [5.84, 10.177, 14.276], [5.246, 9.654, 12.362], [9.018, 2.557, 13.735], [6.092, 4.124, 14.027], [5.634, 0.919, 18.076]]}, "run_times": ["melt and quench of 2 cells with the learned potential PET-MAD, 64 runs (159 atoms): 2,558 to 6,768 s each on 4 vCPUs (AMD EPYC, Intel Xeon).", "r²SCAN relaxation, 128 runs (159 atoms): 116 to 1,027 s each on 16 vCPUs (AMD EPYC, Intel Xeon).", "HSE06 single point, 4 runs (159 atoms): 545 to 753 s each on 16 vCPUs (Intel Xeon)."]}